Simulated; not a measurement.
{"formula": "Cs3CdBr5", "space_group": "I4/mcm", "property": "refractive index and optical absorption", "method": {"name": "r²SCAN+rVV10 by independent particles, moved to HSE06's gap, without excitons, local fields, phonons or spin–orbit coupling", "program": "dft", "known_error": "In our tests on 54 crystals with direct gaps over 1.2 eV, it missed the refractive index measured below the gap by 3% on average, while Abbe numbers were about a quarter too high, and absorption near the edge was often only half the measured."}, "notes": ["The onsets rest on HSE06's gap, which is too narrow in such halides, and leave out excitons, which lower a real edge and so take back part of that error. In our tests on five, that gap lay from 1.5 eV under the measured edge of absorption to 0.3 above it.", "The remaining notes are on the crystal's structure and ground state.", "The gap of a halide in r²SCAN+rVV10 is typically 25 to 35% too narrow, by our tests."], "caution": "Some of these results are doubtful; see the notes after them.", "values": {"refractive_index_at_long_wavelengths": 1.74, "electronic_permittivity": 3.01, "refractive_index_at_589_nm": 1.77, "birefringence_at_long_wavelengths": 0.004, "birefringence_at_589_nm": 0.004, "abbe_number": 33, "onset_of_direct_absorption_at_1_per_μm_eV": 4.44, "onset_above_band_gap_eV": 0.09, "onset_of_direct_absorption_at_10_per_μm_eV": 5.69, "direct_absorption_at_589_nm_per_μm": 0, "efficiency_of_an_ideal_solar_cell_0.5_μm_thick_by_direct_absorption_percent": 0.0}, "structure": {"cell": {"a": 9.419, "c": 15.826}, "sites": [["Cs", "4a", 0, 0, 0.25], ["Cs", "8h", 0.1526, 0.6526, 0], ["Cd", "4b", 0, 0.5, 0.25], ["Br", "4c", 0, 0, 0], ["Br", "16l", 0.155, 0.655, 0.3489]], "relaxed_in": "r²SCAN+rVV10", "starting_structure": "a measured one from the Crystallography Open Database"}, "ground_state": {"method": "r²SCAN+rVV10", "program": "dft", "energy_above_hull_meV_per_atom": 12, "magnetic_order": "none"}, "notes_on_the_results": {"notes": ["Every transition is moved up by 0.70 eV, which makes the least direct gap 4.36 eV, as in HSE06. That is also its band gap, to within 0.02 eV.", "The transition across r²SCAN+rVV10's least direct gap, at Γ, is allowed: its Kane energy 2|p|²/m is 1.07 eV, as a mean over polarisations (1.6 across c and 0.00 along c). That is summed over the 2 transitions within about 0.03 eV of the lowest.", "The polarisations' onsets lie close together: their spread, from where one reaches 1 per μm to where all do, is 0.06 eV.", "Up to 11 eV, the mean ε₂, smoothed, has peaks of 1.8 at 6.1 eV, 4.4 at 8.0 eV and 4.3 at 8.8 eV.", "Spin–orbit coupling, which is left out, narrows the least direct gap by 0.15 eV, and may move the onsets by as much."]}, "run_times": {"this_property": ["HSE06 single point with band energies (18 atoms, 2×2×2 k-mesh, bands at 2 k-points): 29 s on 16 vCPUs (AMD EPYC).", "r²SCAN+rVV10 single point with independent-particle optics, 2 runs (18 atoms, 3×3×3 k-mesh): 49 s (1 k-point for the optics, 54 empty bands) and 6.4 min (118 empty bands) on 4 vCPUs (AMD EPYC).", "Together these used 37 vCPU-minutes."]}}